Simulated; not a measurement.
{"material": "amorphous SiO₂/largely crystalline HfO₂ with an oxide layer of 75% Nb and 25% Al", "family": "dipole layers between amorphous silica and largely crystalline hafnia", "design": {"dopant": "Nb", "codopant": "Al", "share": 25}, "added_cations_1e14_per_cm2": {"Al": 1.81, "Nb": 5.44}, "method": "Learned potentials made this structure. NEP89 quenched the two films, and PET-MAD relaxed them, and then, with every mass set to 25 u, melted the middle of the stack at 5000 K, held it at 3200 K for 4.5 ps, cooled it to 1400 K in 9 ps and then to 100 K, and relaxed it. r²SCAN at 500 eV (PAW, Γ point, dipole correction) then relaxed it for up to 12 steps, towards 0.12 eV/Å. Atoms tagged 0 stayed where the potentials put them, and those tagged 2 moved as one body. The undoped stacks' and crystalline oxides' values were calculated beforehand in the DFT code, with the same PAW files. A threshold shift is the vacuum step of a blank, which is the same stack with a layer of HfO₂, less this stack's.", "check_against_measurements": "This method missed its check: for six elements, differences between mean shifts were 0.32 V off, where 0.25 was allowed and predicting no change gives 0.44. That supports a large change's direction, and not its size. The other quantities are unchecked. Measured with Al alone, in other stacks: +40 mV for each 10¹⁴/cm² (Suarez-Segovia et al., IEEE Electron Device Letters), and +0.12 V for 0.56 nm of its oxide (Zheng et al., IEEE Transactions on Electron Devices, 2022). No measured shift was compared for Nb.", "limits": "There is no silicon channel, gate metal or fixed charge, and the layer was put at the interface by hand. The potentials have no explicit long-range electrostatics. PET-MAD's energies favour large dipoles more than r²SCAN's do, so it probably exaggerates differences between layers. The slab's free faces can set its gap. The melt's height is fixed by an assumed volume for each oxide, which the added thickness mostly repeats.", "note": "This is one small glass. Its step scatters from glass to glass by 0.6 to 1.2 V, depending on the layer, so only the mean of many is a prediction. A state's shares are as the DFT code divides it among the atoms, and another division would give other shares.", "zero_of_the_shifts": "The blank only adds HfO₂ to HfO₂, which should shift nothing, yet its vacuum step lies 0.26 ± 0.05 V from that of the stack with no layer, for an unknown cause. So the zero of these shifts is unsure by about that much, and those from the blank were mostly more negative than the measured ones. This layer's mean shift is negative from the blank and positive from the stack with no layer, so the calculation doesn't show which way it moves a threshold.", "threshold_shift_of_all_cells_V": {"mean": -0.023, "standard_error": 0.067, "cells": 127, "mean_from_the_stack_with_no_layer": 0.238}, "r2SCAN": {"vacuum_step_hafnia_less_silica_eV": -1.631, "slab_gap_eV": 3.55, "highest_filled_state_shares": {"O": 0.95, "Si": 0.02, "Hf": 0.02, "Nb": 0.01, "Al": 0.0}, "lowest_empty_state_shares": {"O": 0.33, "Si": 0.01, "Hf": 0.03, "Nb": 0.64, "Al": 0.0}, "threshold_shift_V": 0.213, "largest_force_left_eV_per_angstrom": 0.057, "dopants": {"Al": {"effective_coordination_number": 4.27, "oxygen_bond_angstrom": 1.793, "share_of_its_oxygens_on_Si": 0.62, "share_of_its_oxygens_on_Hf": 0.12}, "Nb": {"effective_coordination_number": 4.8, "oxygen_bond_angstrom": 1.931, "share_of_its_oxygens_on_Si": 0.34, "share_of_its_oxygens_on_Hf": 0.59}}, "Si_O_Si_bridges": 40, "oxygens_on_one_Si": 16, "O_O_bonds": 0}, "structure_from_the_learned_potentials": {"cell_angstrom": [10.5, 10.5, 30.0], "elements": "O O O O O O Si O O O O O Si Si O O Si O O Si O O Si Si O O O Si O Si Si O O O O O Si O O O Si O O Si Si Si O Si Si Si Si Si O O Si Si O O O O O Si O O Si O O O O O O O Hf O Hf Hf O Hf Hf Hf O Hf O O O O O O O Hf Hf O Hf Hf O O O O Hf O O O Hf O O O O Hf O O O O O Hf O O O Hf Hf Hf O Hf O O O Hf Hf O O O O O O O O O O Hf Hf O O O Hf O O O O O Nb Nb O Nb O Al O O O O O O Nb O Nb O Nb O Al O O O", "tags": "11011101000011110100001111110101011001101010001011111001111110011000000121112121222212212121211121221121211211122111211112222122112212222121112211111111111111111111111111", "positions_angstrom": [[8.158, 4.192, 11.913], [2.531, 7.961, 12.122], [5.738, 10.232, 6.61], [6.862, 9.73, 18.625], [1.953, 0.347, 14.181], [4.114, 0.584, 11.238], [6.43, 6.566, 7.838], [2.55, 5.412, 13.084], [1.25, 0.537, 7.723], [0.655, 1.933, 5.603], [3.642, 8.702, 7.048], [6.142, 5.999, 9.36], [5.058, 3.755, 15.414], [5.027, 6.644, 10.355], [10.067, 1.295, 9.373], [3.712, 3.124, 12.488], [0.728, 7.141, 8.239], [2.227, 1.777, 9.789], [9.621, 7.134, 5.693], [8.644, 1.46, 8.578], [10.139, 5.967, 7.997], [3.02, 0.403, 5.93], [3.994, 4.663, 12.747], [8.114, 10.497, 13.07], [9.158, 6.868, 11.882], [8.55, 1.294, 12.15], [0.497, 7.284, 13.548], [8.345, 5.569, 15.658], [0.461, 9.756, 5.498], [6.206, 8.093, 12.523], [0.999, 1.764, 8.76], [6.251, 2.369, 11.964], [2.16, 6.698, 7.587], [1.117, 7.3, 9.808], [5.004, 4.717, 14.089], [4.944, 6.432, 7.124], [1.363, 0.512, 6.107], [7.875, 2.386, 9.768], [6.989, 9.528, 12.435], [7.773, 0.113, 8.351], [3.255, 0.489, 9.904], [8.379, 9.39, 6.181], [4.938, 4.507, 16.876], [7.14, 9.61, 7.238], [4.124, 10.233, 6.988], [3.674, 7.267, 7.759], [3.571, 3.04, 15.511], [10.28, 2.947, 6.588], [2.049, 6.905, 13.346], [9.954, 8.113, 12.594], [1.615, 8.473, 10.8], [7.724, 2.586, 11.41], [6.895, 6.626, 12.815], [0.056, 8.493, 7.644], [9.87, 8.713, 6.191], [10.226, 9.128, 16.977], [9.223, 9.322, 13.412], [0.249, 8.98, 11.487], [4.542, 5.532, 11.446], [9.214, 5.845, 16.957], [9.924, 2.218, 14.789], [9.252, 5.818, 6.64], [8.962, 2.128, 7.126], [5.638, 7.956, 11.032], [8.24, 5.706, 12.624], [9.746, 4.379, 5.997], [3.961, 7.389, 9.354], [6.796, 8.162, 7.902], [7.65, 5.815, 7.046], [4.055, 0.388, 8.481], [0.745, 3.134, 7.903], [2.353, 9.639, 10.027], [5.181, 6.753, 22.972], [8.778, 4.333, 20.565], [1.667, 0.684, 19.068], [3.517, 9.456, 14.084], [5.181, 2.869, 24.446], [6.952, 8.363, 20.342], [3.431, 4.165, 24.076], [8.673, 0.69, 19.122], [1.681, 2.869, 24.448], [6.932, 9.416, 24.073], [10.431, 0.386, 22.687], [6.931, 2.915, 22.491], [1.862, 0.6, 17.048], [5.184, 8.121, 24.443], [5.181, 0.061, 24.498], [1.265, 3.044, 16.444], [3.429, 2.914, 22.491], [1.63, 5.904, 19.275], [3.431, 9.415, 24.073], [4.939, 1.76, 20.648], [6.929, 4.165, 24.076], [0.02, 3.228, 20.416], [5.268, 4.344, 20.489], [3.437, 4.908, 18.936], [3.431, 0.387, 22.684], [4.718, 0.614, 13.958], [8.679, 6.751, 22.974], [10.435, 8.165, 22.487], [1.574, 9.635, 20.481], [8.668, 9.607, 20.467], [10.432, 9.413, 24.074], [1.758, 1.836, 20.829], [3.432, 5.638, 22.686], [3.589, 9.294, 16.057], [4.948, 7.302, 17.326], [1.681, 6.751, 22.971], [8.718, 1.804, 20.859], [1.724, 4.415, 20.754], [8.414, 1.409, 17.117], [8.682, 8.12, 24.444], [8.681, 0.062, 24.502], [8.873, 5.74, 18.964], [0.125, 4.59, 18.858], [2.815, 7.649, 18.699], [10.432, 2.913, 22.494], [7.014, 3.31, 20.401], [10.389, 8.479, 20.417], [3.457, 3.324, 20.418], [10.364, 9.811, 18.502], [5.182, 1.502, 22.973], [3.432, 8.164, 22.489], [1.681, 5.311, 24.499], [5.181, 5.311, 24.5], [5.393, 5.699, 18.77], [1.681, 1.501, 22.975], [8.682, 2.87, 24.448], [3.536, 10.282, 19.087], [5.125, 7.055, 20.496], [8.678, 5.311, 24.502], [6.93, 5.637, 22.686], [1.727, 7.113, 20.907], [6.935, 8.166, 22.488], [1.681, 8.119, 24.442], [6.934, 0.389, 22.685], [1.682, 0.06, 24.501], [3.446, 8.62, 20.398], [10.43, 4.165, 24.077], [5.309, 9.576, 20.599], [7.085, 4.614, 18.751], [8.639, 7.038, 20.812], [8.683, 1.502, 22.976], [10.429, 5.637, 22.688], [5.19, 0.869, 17.226], [6.222, 9.462, 15.822], [10.408, 1.798, 18.977], [10.225, 10.311, 15.864], [1.015, 1.175, 15.538], [5.358, 0.502, 19.02], [8.724, 8.535, 16.919], [2.908, 7.684, 16.74], [7.126, 7.119, 18.69], [5.729, 0.677, 15.451], [2.273, 5.715, 16.928], [5.003, 8.301, 13.547], [1.066, 8.241, 16.727], [2.897, 2.502, 18.588], [10.459, 7.131, 18.986], [7.842, 4.041, 15.857], [8.25, 2.236, 15.542], [6.082, 2.472, 15.318], [2.789, 3.822, 17.074], [7.536, 0.682, 14.474], [6.814, 8.12, 16.854], [2.767, 7.475, 14.676], [4.723, 1.707, 12.418], [7.102, 6.655, 15.72], [8.88, 5.557, 14.126], [6.918, 1.778, 19.121]]}, "structure_after_r2SCAN": {"cell_angstrom": [10.5, 10.5, 30.0], "elements": "O O O O O O Si O O O O O Si Si O O Si O O Si O O Si Si O O O Si O Si Si O O O O O Si O O O Si O O Si Si Si O Si Si Si Si Si O O Si Si O O O O O Si O O Si O O O O O O O Hf O Hf Hf O Hf Hf Hf O Hf O O O O O O O Hf Hf O Hf Hf O O O O Hf O O O Hf O O O O Hf O O O O O Hf O O O Hf Hf Hf O Hf O O O Hf Hf O O O O O O O O O O Hf Hf O O O Hf O O O O O Nb Nb O Nb O Al O O O O O O Nb O Nb O Nb O Al O O O", "tags": "11011101000011110100001111110101011001101010001011111001111110011000000121112121222212212121211121221121211211122111211112222122112212222121112211111111111111111111111111", "positions_angstrom": [[8.111, 4.371, 11.748], [2.521, 8.126, 12.011], [5.738, 10.232, 6.61], [6.872, 10.114, 18.357], [1.978, 0.687, 13.871], [4.016, 0.608, 11.271], [6.43, 6.566, 7.838], [2.511, 5.584, 13.027], [1.25, 0.537, 7.723], [0.655, 1.933, 5.603], [3.642, 8.702, 7.048], [6.142, 5.999, 9.36], [5.086, 4.011, 15.259], [5.073, 6.742, 10.319], [10.065, 1.291, 9.375], [3.684, 3.31, 12.365], [0.728, 7.141, 8.239], [2.234, 1.811, 9.775], [9.621, 7.134, 5.693], [8.644, 1.46, 8.578], [10.139, 5.967, 7.997], [3.02, 0.403, 5.93], [3.954, 4.843, 12.667], [8.12, 10.701, 12.912], [9.168, 7.043, 11.705], [8.559, 1.5, 12.003], [0.478, 7.473, 13.425], [8.348, 5.84, 15.444], [0.461, 9.756, 5.498], [6.238, 8.309, 12.349], [0.999, 1.764, 8.76], [6.211, 2.521, 11.747], [2.16, 6.698, 7.587], [1.094, 7.31, 9.808], [5.013, 4.962, 13.938], [4.944, 6.432, 7.124], [1.363, 0.512, 6.107], [7.88, 2.498, 9.642], [7.009, 9.747, 12.232], [7.773, 0.113, 8.351], [3.234, 0.51, 9.873], [8.379, 9.39, 6.181], [4.96, 4.813, 16.684], [7.14, 9.61, 7.238], [4.124, 10.233, 6.988], [3.674, 7.267, 7.759], [3.599, 3.306, 15.342], [10.28, 2.947, 6.588], [2.031, 7.094, 13.24], [9.929, 8.286, 12.461], [1.577, 8.556, 10.701], [7.705, 2.758, 11.261], [6.914, 6.836, 12.661], [0.056, 8.493, 7.644], [9.87, 8.713, 6.191], [10.27, 9.529, 16.695], [9.196, 9.495, 13.277], [0.232, 9.144, 11.354], [4.531, 5.707, 11.417], [9.23, 6.192, 16.71], [9.927, 2.572, 14.509], [9.252, 5.818, 6.64], [8.962, 2.128, 7.126], [5.709, 8.109, 10.854], [8.234, 5.89, 12.436], [9.746, 4.379, 5.997], [3.961, 7.389, 9.354], [6.796, 8.162, 7.902], [7.65, 5.815, 7.046], [4.055, 0.388, 8.481], [0.745, 3.134, 7.903], [2.334, 9.67, 9.89], [5.2, 7.224, 22.692], [8.801, 4.768, 20.296], [1.681, 1.113, 18.773], [3.509, 9.746, 13.72], [5.199, 3.34, 24.166], [6.968, 8.787, 20.062], [3.449, 4.636, 23.796], [8.703, 1.107, 18.853], [1.7, 3.341, 24.168], [6.951, 9.887, 23.793], [10.45, 0.857, 22.407], [6.95, 3.386, 22.211], [1.894, 1.014, 16.749], [5.202, 8.592, 24.163], [5.199, 0.533, 24.218], [1.262, 3.454, 16.13], [3.448, 3.386, 22.211], [1.658, 6.338, 19.013], [3.45, 9.887, 23.793], [4.971, 2.21, 20.373], [6.947, 4.636, 23.796], [0.044, 3.659, 20.14], [5.288, 4.775, 20.224], [3.446, 5.322, 18.682], [3.45, 0.858, 22.404], [4.735, 0.871, 13.781], [8.698, 7.223, 22.694], [10.453, 8.637, 22.207], [1.576, 10.086, 20.202], [8.69, 10.04, 20.189], [10.45, 9.884, 23.794], [1.777, 2.282, 20.55], [3.451, 6.109, 22.406], [3.613, 9.657, 15.723], [4.977, 7.674, 17.071], [1.699, 7.222, 22.691], [8.737, 2.256, 20.58], [1.742, 4.866, 20.502], [8.472, 1.719, 16.851], [8.7, 8.592, 24.164], [8.699, 0.533, 24.222], [8.902, 6.151, 18.711], [0.164, 5.007, 18.591], [2.857, 8.07, 18.448], [10.451, 3.384, 22.214], [7.033, 3.726, 20.115], [10.409, 8.914, 20.133], [3.463, 3.762, 20.146], [10.387, 10.234, 18.21], [5.201, 1.973, 22.693], [3.451, 8.636, 22.209], [1.699, 5.782, 24.219], [5.199, 5.782, 24.22], [5.403, 6.091, 18.519], [1.7, 1.973, 22.695], [8.701, 3.342, 24.168], [3.55, 10.721, 18.833], [5.152, 7.496, 20.239], [8.696, 5.782, 24.222], [6.948, 6.109, 22.406], [1.743, 7.573, 20.631], [6.953, 8.637, 22.208], [1.699, 8.591, 24.162], [6.952, 0.861, 22.405], [1.701, 0.532, 24.221], [3.447, 9.07, 20.126], [10.449, 4.636, 23.797], [5.331, 10.018, 20.336], [7.107, 5.021, 18.486], [8.659, 7.483, 20.542], [8.702, 1.974, 22.696], [10.447, 6.109, 22.408], [5.2, 1.221, 16.977], [6.243, 9.765, 15.585], [10.425, 2.22, 18.709], [10.28, 10.688, 15.556], [1.066, 1.555, 15.216], [5.391, 0.903, 18.773], [8.777, 8.902, 16.651], [2.965, 8.086, 16.479], [7.15, 7.511, 18.433], [5.737, 0.958, 15.244], [2.301, 6.12, 16.672], [5.024, 8.56, 13.344], [1.115, 8.646, 16.488], [2.878, 2.922, 18.326], [10.475, 7.55, 18.717], [7.821, 4.332, 15.7], [8.268, 2.541, 15.282], [6.112, 2.748, 15.078], [2.762, 4.217, 16.812], [7.547, 0.939, 14.28], [6.88, 8.438, 16.587], [2.804, 7.747, 14.485], [4.694, 1.9, 12.269], [7.131, 6.959, 15.455], [8.897, 5.732, 13.92], [6.945, 2.18, 18.843]]}, "run_times": ["melt and quench of 2 cells with the learned potential PET-MAD, 64 runs (170 atoms): 2,141 to 6,332 s each on 4 vCPUs (AMD EPYC, Intel Xeon).", "r²SCAN relaxation, 128 runs (170 atoms): 119 to 1,205 s each on 16 vCPUs (AMD EPYC, Intel Xeon).", "HSE06 single point, 4 runs (170 atoms): 407 to 812 s each on 16 vCPUs (AMD EPYC)."]}